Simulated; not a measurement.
{"material": "amorphous SiO₂/largely crystalline HfO₂ with an oxide layer of 50% Al and 50% Ge", "family": "dipole layers between amorphous silica and largely crystalline hafnia", "design": {"dopant": "Ge", "codopant": "Al", "share": 50}, "added_cations_1e14_per_cm2": {"Al": 3.63, "Ge": 3.63}, "method": "Learned potentials made this structure. NEP89 quenched the two films, and PET-MAD relaxed them, and then, with every mass set to 25 u, melted the middle of the stack at 5000 K, held it at 3200 K for 4.5 ps, cooled it to 1400 K in 9 ps and then to 100 K, and relaxed it. r²SCAN at 500 eV (PAW, Γ point, dipole correction) then relaxed it for up to 12 steps, towards 0.12 eV/Å. Atoms tagged 0 stayed where the potentials put them, and those tagged 2 moved as one body. The undoped stacks' and crystalline oxides' values were calculated beforehand in the DFT code, with the same PAW files. A threshold shift is the vacuum step of a blank, which is the same stack with a layer of HfO₂, less this stack's.", "check_against_measurements": "This method missed its check: for six elements, differences between mean shifts were 0.32 V off, where 0.25 was allowed and predicting no change gives 0.44. That supports a large change's direction, and not its size. The other quantities are unchecked. Measured with Al alone, in other stacks: +40 mV for each 10¹⁴/cm² (Suarez-Segovia et al., IEEE Electron Device Letters), and +0.12 V for 0.56 nm of its oxide (Zheng et al., IEEE Transactions on Electron Devices, 2022). No measured shift was compared for Ge.", "limits": "There is no silicon channel, gate metal or fixed charge, and the layer was put at the interface by hand. The potentials have no explicit long-range electrostatics. PET-MAD's energies favour large dipoles more than r²SCAN's do, so it probably exaggerates differences between layers. The slab's free faces can set its gap. The melt's height is fixed by an assumed volume for each oxide, which the added thickness mostly repeats.", "note": "This is one small glass. Its step scatters from glass to glass by 0.6 to 1.2 V, depending on the layer, so only the mean of many is a prediction. A state's shares are as the DFT code divides it among the atoms, and another division would give other shares.", "zero_of_the_shifts": "The blank only adds HfO₂ to HfO₂, which should shift nothing, yet its vacuum step lies 0.26 ± 0.05 V from that of the stack with no layer, for an unknown cause. So the zero of these shifts is unsure by about that much, and those from the blank were mostly more negative than the measured ones.", "threshold_shift_of_all_cells_V": {"mean": 0.237, "standard_error": 0.084, "cells": 124, "mean_from_the_stack_with_no_layer": 0.502}, "r2SCAN": {"vacuum_step_hafnia_less_silica_eV": -0.669, "slab_gap_eV": 3.79, "highest_filled_state_shares": {"O": 0.95, "Si": 0.0, "Hf": 0.05, "Ge": 0.0, "Al": 0.0}, "lowest_empty_state_shares": {"O": 0.59, "Si": 0.06, "Hf": 0.08, "Ge": 0.23, "Al": 0.03}, "threshold_shift_V": -1.153, "largest_force_left_eV_per_angstrom": 0.11, "dopants": {"Al": {"effective_coordination_number": 3.92, "oxygen_bond_angstrom": 1.754, "share_of_its_oxygens_on_Si": 0.27, "share_of_its_oxygens_on_Hf": 0.6}, "Ge": {"effective_coordination_number": 3.87, "oxygen_bond_angstrom": 1.74, "share_of_its_oxygens_on_Si": 0.44, "share_of_its_oxygens_on_Hf": 0.5}}, "Si_O_Si_bridges": 42, "oxygens_on_one_Si": 12, "O_O_bonds": 0}, "structure_from_the_learned_potentials": {"cell_angstrom": [10.5, 10.5, 29.0], "elements": "O O Si O O O O O O Si Si Si Si O O Si O Si O O O Si Si O O Si O O Si O O O O Si O Si Si O O Si O O O O O O O O Si O O O Si O O O O Si Si Si Si O Si Si O O O O O Si O O Hf O O Hf O Hf Hf O O O Hf Hf O O Hf O Hf O Hf O O O Hf O Hf O O O O O Hf O O O O O O O O O O O O O O O O Hf O O Hf Hf O O O Hf O O Hf Hf O O O Hf O O Hf Hf O Hf Hf Hf O O Ge Ge O O O O Al O O O Ge Al O Ge Al O O O Al O", "tags": "1100100101001000111011101110101010011110011010010110010101100001001110102121212121212111222222121111122122221112111121111112112222112222122121221111111111111111111111", "positions_angstrom": [[9.908, 2.307, 12.672], [4.325, 8.471, 10.014], [0.344, 5.976, 6.339], [9.718, 9.804, 5.527], [3.591, 3.876, 10.518], [4.152, 6.838, 8.025], [7.251, 0.693, 5.412], [9.208, 4.435, 11.336], [0.529, 8.757, 7.646], [6.49, 1.114, 10.998], [0.458, 9.596, 9.018], [3.5, 6.407, 6.598], [6.144, 5.6, 11.944], [6.832, 5.11, 6.889], [0.654, 3.058, 8.07], [5.507, 4.121, 6.757], [6.9, 10.497, 9.888], [10.369, 8.486, 11.028], [8.109, 5.694, 9.286], [6.113, 8.684, 8.031], [10.132, 2.985, 15.276], [5.052, 3.534, 9.89], [8.731, 5.873, 10.778], [4.323, 5.068, 6.142], [2.576, 6.779, 11.329], [3.895, 7.72, 11.356], [3.055, 2.376, 12.81], [5.189, 3.599, 8.265], [0.601, 2.076, 9.34], [5.562, 2.706, 5.885], [7.562, 6.376, 11.76], [8.28, 10.356, 7.615], [7.586, 2.264, 11.384], [6.818, 10.139, 8.298], [4.544, 0.043, 5.495], [3.607, 1.917, 14.254], [2.515, 3.149, 11.473], [5.332, 6.046, 15.887], [9.544, 9.312, 9.879], [5.759, 1.071, 6.048], [3.595, 9.379, 7.646], [4.496, 8.363, 14.78], [5.297, 2.003, 10.348], [9.48, 6.137, 7.268], [1.739, 2.143, 10.477], [8.721, 3.647, 7.619], [3.735, 7.748, 5.636], [1.309, 8.921, 10.278], [0.486, 8.895, 6.012], [9.688, 2.225, 10.049], [9.97, 6.922, 10.94], [1.92, 6.02, 6.816], [4.563, 8.34, 8.45], [10.125, 5.907, 16.087], [1.916, 9.595, 5.567], [5.995, 4.613, 10.648], [0.292, 7.362, 5.442], [3.502, 9.367, 13.88], [9.446, 1.945, 14.157], [8.717, 0.44, 6.143], [3.476, 9.358, 6.017], [0.119, 4.393, 5.86], [10.071, 3.192, 6.854], [9.068, 2.841, 11.372], [9.642, 1.796, 6.142], [0.574, 0.648, 8.642], [3.621, 8.946, 12.37], [5.165, 2.428, 14.48], [1.476, 5.106, 17.877], [8.234, 5.179, 7.756], [10.207, 9.134, 12.532], [5.866, 0.78, 7.645], [6.586, 5.86, 22.062], [4.605, 0.638, 17.885], [4.837, 6.973, 21.771], [8.529, 4.73, 19.46], [6.584, 4.487, 23.534], [5.18, 4.193, 19.318], [1.338, 3.196, 23.162], [1.389, 10.379, 17.476], [3.087, 4.487, 23.533], [6.942, 0.434, 19.858], [8.337, 8.446, 23.158], [0.46, 1.404, 16.749], [1.339, 9.701, 21.575], [4.617, 5.94, 18.35], [8.609, 1.718, 19.208], [9.884, 3.053, 19.952], [3.085, 5.86, 22.059], [3.086, 9.737, 23.534], [10.087, 0.613, 22.058], [10.086, 4.489, 23.535], [3.087, 2.046, 23.588], [6.587, 7.296, 23.587], [2.559, 6.672, 18.318], [1.338, 4.451, 21.578], [3.526, 2.201, 17.586], [0.857, 6.587, 13.596], [10.312, 8.33, 15.446], [3.985, 0.344, 14.156], [3.394, 5.605, 13.883], [8.335, 4.451, 21.579], [8.337, 3.196, 23.161], [8.225, 6.232, 18.022], [10.087, 2.048, 23.586], [3.086, 7.296, 23.584], [4.837, 1.724, 21.771], [10.087, 7.299, 23.586], [6.297, 8.381, 19.626], [9.184, 1.108, 17.431], [5.013, 3.507, 17.191], [8.335, 9.701, 21.574], [3.064, 8.468, 19.262], [10.101, 0.357, 19.952], [8.779, 8.939, 18.637], [2.959, 0.364, 19.938], [8.336, 6.975, 21.77], [2.745, 5.645, 20.014], [6.635, 5.673, 19.891], [5.904, 4.285, 15.231], [7.295, 7.957, 16.437], [9.264, 3.751, 17.772], [1.31, 9.693, 19.35], [6.586, 0.61, 22.061], [3.449, 3.191, 19.369], [1.448, 2.498, 18.013], [10.086, 9.739, 23.527], [1.338, 8.446, 23.158], [4.836, 9.698, 21.577], [1.338, 1.728, 21.771], [9.425, 7.707, 17.347], [1.283, 4.053, 19.503], [4.838, 4.449, 21.576], [6.587, 2.046, 23.587], [6.587, 9.737, 23.533], [4.837, 8.444, 23.16], [10.222, 5.616, 19.986], [8.336, 1.727, 21.77], [3.086, 0.61, 22.062], [6.293, 7.004, 18.157], [1.336, 6.976, 21.769], [4.61, 9.753, 19.295], [10.086, 5.861, 22.062], [4.838, 3.195, 23.16], [7.888, 1.848, 14.308], [6.059, 4.797, 13.324], [0.261, 9.416, 14.14], [9.332, 4.36, 16.189], [5.008, 8.569, 17.426], [0.722, 7.854, 18.323], [2.714, 2.143, 15.584], [1.976, 9.26, 14.373], [7.743, 9.349, 19.915], [7.029, 3.173, 19.29], [1.537, 4.3, 12.049], [7.769, 4.484, 15.523], [2.109, 5.801, 12.704], [0.898, 6.818, 15.294], [6.137, 0.461, 12.418], [5.919, 8.946, 15.97], [6.358, 1.057, 14.028], [5.088, 6.817, 11.918], [6.426, 10.39, 15.304], [10.327, 0.576, 14.661], [3.895, 6.663, 15.167], [2.454, 6.93, 16.128]]}, "structure_after_r2SCAN": {"cell_angstrom": [10.5, 10.5, 29.0], "elements": "O O Si O O O O O O Si Si Si Si O O Si O Si O O O Si Si O O Si O O Si O O O O Si O Si Si O O Si O O O O O O O O Si O O O Si O O O O Si Si Si Si O Si Si O O O O O Si O O Hf O O Hf O Hf Hf O O O Hf Hf O O Hf O Hf O Hf O O O Hf O Hf O O O O O Hf O O O O O O O O O O O O O O O O Hf O O Hf Hf O O O Hf O O Hf Hf O O O Hf O O Hf Hf O Hf Hf Hf O O Ge Ge O O O O Al O O O Ge Al O Ge Al O O O Al O", "tags": "1100100101001000111011101110101010011110011010010110010101100001001110102121212121212111222222121111122122221112111121111112112222112222122121221111111111111111111111", "positions_angstrom": [[9.782, 2.204, 12.568], [4.299, 8.463, 10.013], [0.344, 5.976, 6.339], [9.718, 9.804, 5.527], [3.442, 3.872, 10.383], [4.152, 6.838, 8.025], [7.251, 0.693, 5.412], [9.123, 4.398, 11.314], [0.529, 8.757, 7.646], [6.363, 1.112, 10.959], [0.458, 9.596, 9.018], [3.5, 6.407, 6.598], [6.031, 5.612, 11.963], [6.832, 5.11, 6.889], [0.654, 3.058, 8.07], [5.507, 4.121, 6.757], [6.852, 10.5, 9.878], [10.27, 8.481, 10.993], [8.053, 5.678, 9.279], [6.113, 8.684, 8.031], [9.847, 2.902, 15.174], [4.948, 3.54, 9.87], [8.649, 5.847, 10.781], [4.323, 5.068, 6.142], [2.567, 6.657, 11.23], [3.81, 7.691, 11.328], [3.005, 2.378, 12.67], [5.189, 3.599, 8.265], [0.515, 2.071, 9.324], [5.562, 2.706, 5.885], [7.479, 6.33, 11.766], [8.28, 10.356, 7.615], [7.457, 2.27, 11.308], [6.818, 10.139, 8.298], [4.544, 0.043, 5.495], [3.446, 1.878, 14.126], [2.405, 3.165, 11.395], [5.056, 6.011, 15.911], [9.502, 9.314, 9.814], [5.759, 1.071, 6.048], [3.595, 9.379, 7.646], [4.22, 8.317, 14.712], [5.17, 2.002, 10.315], [9.48, 6.137, 7.268], [1.595, 2.118, 10.494], [8.721, 3.647, 7.619], [3.735, 7.748, 5.636], [1.248, 8.888, 10.291], [0.486, 8.895, 6.012], [9.559, 2.22, 9.944], [9.871, 6.915, 10.911], [1.92, 6.02, 6.816], [4.563, 8.34, 8.45], [9.725, 5.836, 15.821], [1.916, 9.595, 5.567], [5.835, 4.639, 10.664], [0.292, 7.362, 5.442], [3.256, 9.339, 13.815], [9.24, 1.864, 14.03], [8.717, 0.44, 6.143], [3.476, 9.358, 6.017], [0.119, 4.393, 5.86], [10.071, 3.192, 6.854], [8.951, 2.805, 11.292], [9.642, 1.796, 6.142], [0.574, 0.648, 8.642], [3.34, 8.874, 12.317], [4.999, 2.371, 14.383], [1.087, 4.874, 17.651], [8.234, 5.179, 7.756], [10.044, 9.145, 12.473], [5.866, 0.78, 7.645], [6.071, 5.578, 21.928], [4.08, 0.491, 17.741], [4.322, 6.691, 21.637], [8.066, 4.468, 19.294], [6.069, 4.205, 23.4], [4.706, 4.007, 19.162], [0.823, 2.914, 23.028], [0.63, 10.191, 17.358], [2.573, 4.205, 23.399], [6.354, 0.108, 19.758], [7.822, 8.164, 23.024], [-0.255, 1.309, 16.796], [0.824, 9.42, 21.442], [4.141, 5.791, 18.269], [8.006, 1.421, 19.24], [9.332, 2.786, 19.814], [2.57, 5.578, 21.926], [2.571, 9.455, 23.4], [9.572, 0.331, 21.924], [9.572, 4.208, 23.401], [2.572, 1.764, 23.455], [6.072, 7.014, 23.453], [2.093, 6.462, 18.212], [0.823, 4.169, 21.444], [3.068, 2.088, 17.404], [0.768, 6.632, 13.486], [10.018, 8.24, 15.332], [3.814, 0.302, 14.016], [3.258, 5.542, 13.856], [7.82, 4.169, 21.446], [7.822, 2.914, 23.028], [7.802, 5.998, 17.837], [9.572, 1.766, 23.452], [2.571, 7.014, 23.451], [4.322, 1.443, 21.638], [9.572, 7.017, 23.452], [5.776, 8.091, 19.519], [8.46, 0.98, 17.397], [4.61, 3.409, 17.078], [7.82, 9.419, 21.44], [2.609, 8.295, 19.04], [9.588, 0.103, 19.837], [8.309, 8.663, 18.583], [2.445, 0.126, 19.805], [7.821, 6.694, 21.637], [2.202, 5.414, 19.879], [6.192, 5.429, 19.726], [5.574, 4.222, 15.198], [6.987, 7.869, 16.298], [9.162, 3.633, 17.656], [0.812, 9.47, 19.212], [6.071, 0.328, 21.928], [3.006, 3.008, 19.214], [1.034, 2.253, 17.909], [9.571, 9.457, 23.394], [0.823, 8.164, 23.024], [4.321, 9.416, 21.443], [0.823, 1.446, 21.637], [8.964, 7.536, 17.2], [0.75, 3.852, 19.303], [4.323, 4.167, 21.442], [6.072, 1.764, 23.454], [6.072, 9.455, 23.399], [4.322, 8.162, 23.027], [9.737, 5.368, 19.839], [7.821, 1.445, 21.637], [2.571, 0.329, 21.928], [5.855, 6.783, 17.986], [0.821, 6.694, 21.636], [4.141, 9.58, 19.152], [9.571, 5.58, 21.928], [4.323, 2.913, 23.026], [7.69, 1.75, 14.142], [5.928, 4.799, 13.332], [0.036, 9.376, 14.116], [9.047, 4.269, 16.084], [4.69, 8.478, 17.302], [0.265, 7.615, 18.185], [2.503, 2.153, 15.381], [1.748, 9.325, 14.356], [7.21, 9.025, 19.814], [6.567, 2.932, 19.123], [1.415, 4.289, 11.998], [7.402, 4.21, 15.631], [2.01, 5.782, 12.644], [0.586, 6.744, 15.191], [5.974, 0.42, 12.34], [5.641, 8.905, 15.896], [6.145, 0.988, 13.964], [5.032, 6.883, 11.977], [6.18, 10.358, 15.271], [10.028, 0.503, 14.643], [3.626, 6.636, 15.162], [2.13, 6.833, 16.04]]}, "run_times": ["melt and quench of 2 cells with the learned potential PET-MAD, 64 runs (166 atoms): 2,075 to 5,449 s each on 4 vCPUs (AMD EPYC, Intel Xeon).", "r²SCAN relaxation, 128 runs (166 atoms): 101 to 726 s each on 16 vCPUs (AMD EPYC, Intel Xeon).", "HSE06 single point, 4 runs (166 atoms): 355 to 490 s each on 16 vCPUs (AMD EPYC)."]}